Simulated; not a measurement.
{"formula": "CaNb2O6", "space_group": "Pbcn", "property": "an insulator's quasiparticle gap, as photoemission measures it", "method": {"name": "G₀W₀, starting from the crystal as relaxed in r²SCAN", "program": "dft", "settings": {"start": "HSE06"}, "as_run": ["G₀W₀ from HSE06, by the DFT code, on the structure that r²SCAN relaxed in the DFT code, with the screening's full dependence on frequency and without spin–orbit coupling or phonons."], "by_quantity": ["band gap, least direct gap: G₀W₀ from HSE06"], "in_general": "One step of many-body perturbation theory corrects a starting functional's band edges for screened exchange and correlation. Excitons, phonons and spin–orbit coupling, which usually lower absorption edges, are left out. Started from r²SCAN it averaged 0.1 eV above 24 simple solids' measured gaps, and started from HSE06 0.3, scattering by 0.2. From r²SCAN, shallow filled d levels left gaps too narrow, by 1.4 eV in CuCl and 0.5 in ZnO, probably partly because our basis is incomplete. The DFT code calculates the quasiparticle levels. Our own scripts extrapolate them in plane waves and k-points, interpolate the corrections onto the crystal's denser bands, and for heavy atoms may estimate spin–orbit coupling from its effect in r²SCAN."}, "notes": ["G₀W₀ from HSE06, by the DFT code, on the structure that r²SCAN relaxed in the DFT code, with the screening's full dependence on frequency and without spin–orbit coupling or phonons."], "structure": {"cell": {"a": 15.001, "b": 5.784, "c": 5.218}, "sites": [["Ca", "4c", 0, 0.2221, 0.25], ["Nb", "8d", 0.1651, 0.3138, 0.7009], ["O", "8d", 0.0884, 0.0986, 0.5954], ["O", "8d", 0.0997, 0.4304, 0.9916], ["O", "8d", 0.243, 0.3599, 0.3766]], "relaxed_in": "r²SCAN", "starting_structure": "a measured one from the Crystallography Open Database"}, "values": {"band_gap_by_G₀W₀_from_HSE06_in_eV": 6.21, "least_direct_gap_by_G₀W₀_from_HSE06_in_eV": 6.29, "excess_of_the_least_direct_gap_over_the_band_gap_by_G₀W₀_from_HSE06_in_eV": 0.08}, "notes_on_the_results": {"notes": ["Band gap by G₀W₀: 6.21 eV, indirect, from a point near k = (0, 0, 0.32) to Γ. The least direct gap is 6.29 eV, at Γ. Here k is in the reciprocal axes of the conventional cell.", "In HSE06, G₀W₀'s two edge states lie 5.34 eV apart. With bare exact exchange in place of HSE06's exchange and correlation they would lie 14.9 eV apart, so screening takes back 8.7 eV. The quasiparticles' weights Z are 0.78 at the top and 0.81 at the bottom.", "Convergence: 18 k-points, with the screening and the empty bands cut off at 100 eV, give an unconverged 6.03 eV. Extrapolating the mesh, from 9 and 18 points, changes that by −0.01 eV. Extrapolating the basis, by runs with harder PAW files and cutoffs of up to 260 eV on a coarser mesh, from r²SCAN, and by a remainder that is fitted to higher cutoffs in small cells, changes it by +0.19 eV. The numerical error is about ±0.07 eV, mostly from the basis.", "Spin–orbit coupling changes r²SCAN's gap by under 0.02 eV."], "on_the_method": {"caveats": ["The numerical error is about ±0.07 eV, mostly from the basis."], "uncertainty_of_the_calculation": {"band gap": "0.07 eV"}}}, "run_times": {"this_calculation": ["G₀W₀@HSE06 quasiparticle energies with their ground state (36 atoms, 9 k-points, 1,172 bands, 100 eV screening cutoff): 13 min on 16 vCPUs (AMD EPYC).", "G₀W₀@HSE06 quasiparticle energies with their ground state (36 atoms, 18 k-points, 1,172 bands, 100 eV screening cutoff): 37 min on 60 vCPUs (AMD EPYC).", "G₀W₀@r²SCAN quasiparticle energies with their ground state (36 atoms, 2 k-points, 1,172 bands, 100 eV screening cutoff): 5.5 min on 4 vCPUs (Intel Xeon).", "G₀W₀@r²SCAN quasiparticle energies with their ground state, 2 runs (36 atoms, 2 k-points): 3.1 min (1,250 bands, 105 eV screening cutoff) and 13 min (2,323 bands, 165 eV screening cutoff) on 16 vCPUs.", "G₀W₀@r²SCAN quasiparticle energies with their ground state (36 atoms, 2 k-points, 4,454 bands, 260 eV screening cutoff): 24 min on 60 vCPUs (Intel Xeon).", "r²SCAN single point with band energies, 2 runs (36 atoms, 24 k-points): 17 s (bands at 6 k-points) and 29 s (bands at 2 k-points) on 4 vCPUs.", "r²SCAN+SOC single point with band energies (36 atoms, 24 k-points, with a search for the band edges over many further k-points): 19 min on 16 vCPUs (AMD EPYC).", "Together these used 74 vCPU-hours."]}}